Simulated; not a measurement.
{"formula": "Ca2VO4", "space_group": "I-42d", "property": "magnetic ordering temperature, exchange couplings and magnons", "method": {"name": "r²SCAN+U (U = 1 eV on V) fit to collinear orders' energies, with a classical Monte Carlo", "program": "The DFT code and UppASD 6.0.2", "known_error": "On oxides and fluorides with a U it was mostly too low, and came within a quarter of the measured ordering temperature for 7 of 9 in our first test but only 1 of 11 in a second, where it gave 0.1 to 2 times the measured one, and it was far too high for a ferromagnetic iodide."}, "notes": ["The couplings are from the energies of collinear orders, with the relaxed crystal held. 12 runs were made, in cells of up to 28 atoms. The k-meshes have 30 to 45 points.", "The magnons are from linear spin-wave theory without anisotropy.", "The Curie–Weiss temperature is much rougher than an ordering temperature, and can have the wrong sign where couplings compete.", "A coupling's neighbours are the number of such pairs that an atom of its first site has, on average.", "With the same couplings, quantum spins S would have mean-field and Curie–Weiss temperatures (S + 1)/S times as large as these classical ones.", "With a U the couplings and magnons may still be too strong. Classical spins order too low, which can hide that in the temperature.", "The remaining notes are on the crystal's structure and ground state.", "r²SCAN+U can choose the wrong magnetic order, or give one to a crystal that really has none.", "A U can give moments to a compound with one d electron that really has none, as it does the metal SrVO₃, and VO₂, whose ions really pair."], "caution": "The crystal's structure or ground state is in some doubt; see the notes after the results.", "structure": {"cell": {"a": 7.751, "c": 6.94}, "sites": [["Ca", "8d", 0.2878, 0.25, 0.125], ["V", "4a", 0, 0, 0], ["O", "16e", 0.0411, 0.2053, 0.888]], "relaxed_in": "r²SCAN+U (U = 1 eV on V)", "starting_structure": "a calculated one from the Alexandria database"}, "values": {"neel_temperature_K": 9.8, "mean_field_temperature_K": 15, "curie_weiss_temperature_K": -15, "model_keeps_the_order": true, "magnon_bandwidth_meV": 8.0, "fastest_magnon_speed_km_per_s": 3.3, "slowest_magnon_speed_km_per_s": 2.1, "mean_spins_with_what_they_induce_μB": {"V": 1.0}, "chief_couplings": [{"pair": "V–V", "distance_Å": 4.25, "neighbours": 4, "spins": "opposed", "J_meV": -1.0}, {"pair": "V–V", "distance_Å": 6.49, "neighbours": 12, "spins": "33% opposed", "J_meV": 0.01}, {"pair": "V–V", "distance_Å": 6.94, "neighbours": 2, "spins": "parallel", "J_meV": 0.0}]}, "ground_state": {"method": "r²SCAN+U", "program": "dft", "energy_above_hull_meV_per_atom": 56, "magnetic_order": "antiferromagnetic"}, "notes_on_the_results": {"notes": ["They are fitted to E = −Σ J e·e over pairs of unit vectors, so a positive J favours parallel spins. There are 5 couplings, out to 7.8 Å, which take in those of longer bonds. Of the couplings, 1 is too small to tell from none, and taken as none. The fit misses the energies by 0.00 meV per spin, where those energies span 4.0 meV per spin.", "All of one atom's couplings add up to: V +3.99 meV. In such a sum each counts as positive where it favours this order. In the model, parallel spins lie 4.0 meV per spin above this order, with the structure held.", "In the model this order is stable against every small turn, so no spiral, canting or other order lies lower.", "The remaining notes are on the crystal's structure and ground state.", "Another structure of this formula, one built by analogy with a form of Ca₂MnO₄, in space group I4_1/acd, lies 44 meV per atom below the crystal."]}, "run_times": {"this_property": ["r²SCAN+U single point, 4 runs (spin-polarised): from 18 s (14 atoms, 45 k-points) to 56 s (28 atoms, 32 k-points) on 4 vCPUs (AMD EPYC), summing to 2.4 min.", "r²SCAN+U single point, 8 runs (28 atoms, spin-polarised): from 15 s to 28 s (both of those: 30 k-points) on 16 vCPUs (AMD EPYC), summing to 2.7 min.", "UppASD, classical Heisenberg Monte Carlo temperature scan with the model's ground state and spin waves (2 spins and 18 couplings per cell, supercells of some thousands of spins): 19 s on 16 vCPUs (AMD EPYC).", "Together these used 58 vCPU-minutes."]}}